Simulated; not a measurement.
{"formula": "NbBr5", "space_group": "P-1", "property": "the gap and the moments in HISS, a hybrid with two range separations", "method": {"name": "a middle-range hybrid, starting from the crystal as relaxed in r²SCAN+rVV10", "program": "dft", "run_in": "HISS", "in_general": "HISS has exact exchange only at middle range (Lucero et al., 2012). Spin–orbit coupling and zero-point motion are left out. Allowing for those, in our tests it usually beat HSE06 in main-group semiconductors above 1.5 eV (tetrahedral ones mostly within 0.3), copper and silver halides, and wide-gap ionic crystals, though there it stays too narrow. Narrower gaps were too wide, and transition-metal oxides' by up to 3 eV. The DFT code gives the levels and the moments, and our own scripts find the band edges among them.", "caveats": ["The authors of HISS fitted its three parameters partly to the band gaps of a small set of solids, and this crystal may have been among them."]}, "notes": ["The DFT code calculated the crystal as relaxed in r²SCAN+rVV10, with no atom moved, in HISS, which has exact exchange only at middle range, on PBE: at most 36%, where two electrons are 0.8 Å apart, and none where they meet or are far apart."], "structure": {"cell": {"a": 6.485, "b": 7.067, "c": 9.614, "alpha": 108.93, "beta": 90.89, "gamma": 116.15}, "sites": [["Nb", "2i", 0.1073, 0.2225, 0.2236], ["Br", "2i", 0.0763, 0.8139, 0.5621], ["Br", "2i", 0.1236, 0.6156, 0.8516], ["Br", "2i", 0.2479, 0.1873, 0.9547], ["Br", "2i", 0.3105, 0.0051, 0.2484], ["Br", "2i", 0.4559, 0.5861, 0.3348]], "relaxed_in": "r²SCAN+rVV10", "starting_structure": "a measured one from the Crystallography Open Database"}, "values": {"band_gap_by_HISS_in_eV": 2.78, "excess_of_the_least_direct_gap_over_the_band_gap_by_HISS_in_eV": 0.09}, "notes_on_the_results": {"notes": ["Band gap (HISS): 2.78 eV, indirect, from a point near k = (0.14, −0.15, 0.04) to a point near k = (0.28, 0.19, −0.35). The least direct gap is 2.88 eV, at a point near k = (−0.19, 0.15, 0.01). r²SCAN+rVV10's own gap is 1.75 eV, and its least direct gap is 1.83 eV. Here k is in the reciprocal axes of the conventional cell."]}, "run_times": {"this_calculation": ["HISS single point with band energies (12 atoms, 32 k-points, bands at 4 k-points): 2.2 min on 32 vCPUs (Intel Xeon)."]}}